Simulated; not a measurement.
{"formula": "Ca5MnCl12", "space_group": "C2/m", "property": "magnetic ground state among collinear orders", "method": {"name": "r²SCAN+U+rVV10 (U = 1.7 eV on Mn)", "program": "dft", "known_error": "On oxides and halides with a U in our tests, it told rightly whether a magnet has a net moment or is an antiferromagnet in 158 of 184, missed measured ordered moments by 0.3 μB on average, and gave an order to 10 of 11 that really have none. Its competing phases and elements may have used any of our builds. Put on one zero, their energies agreed within 0.13 meV per atom in nine of ten, but about one magnetic run in fifty ended in another state."}, "notes": ["The moments are spins alone, and a site's is that within a sphere whose radius is about 0.4 of its atom's shortest bond.", "In our tests on five chlorides and bromides, the gap in r²SCAN with a U was up to 1.5 eV too narrow."], "caution": "Some of these results are doubtful; see the notes after them.", "values": {"magnetic_order": "ferromagnetic", "kind_of_order_is_decided_in_this_method": false, "net_moment_μB_per_formula_unit": 5.0, "magnetisation_T": 0.12, "site_moments_μB": {"Mn": 4.53}}, "structure": {"cell": {"a": 6.953, "b": 12.043, "c": 11.685, "beta": 101.45}, "sites": [["Ca", "2a", 0, 0, 0], ["Ca", "4g", 0, 0.3334, 0], ["Ca", "4h", 0, 0.1667, 0.5], ["Mn", "2d", 0, 0.5, 0.5], ["Cl", "4i", 0.2255, 0, 0.6193], ["Cl", "4i", 0.3742, 0, 0.1237], ["Cl", "8j", 0.197, 0.3428, 0.6192], ["Cl", "8j", 0.1246, 0.1669, 0.8743]], "relaxed_in": "r²SCAN+U+rVV10 (U = 1.7 eV on Mn)", "starting_structure": "a calculated one from the Alexandria database"}, "ground_state": {"method": "r²SCAN+U+rVV10", "program": "dft", "energy_above_hull_meV_per_atom": 33}, "notes_on_the_results": {"notes": ["The lowest orders that were compared lie within 1 meV per magnetic atom of each other, so in this method the crystal would order only below about 10 K, if at all, unless other pairs of spins couple more strongly.", "The magnetic order is undecided, since the lowest states are too close to rank with confidence. One of them has opposed spins and no net moment, and the values are for another.", "This is the lowest state found from ten collinear starts. With the full k-points, and relaxed only where that promised a gain, the best other state, in which the share of Mn–Mn pairs that are opposed is none at 6.95 Å and all at 11.68 Å, lies within 0.1 meV per Mn of it."]}}